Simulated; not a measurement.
{"formula": "Au2PdAl", "space_group": "P4/mmm", "property": "optical response and colour of a metal", "method": {"name": "r²SCAN", "program": "dft", "known_error": "In our tests on 21 metals, its reflectance near 633 nm missed the measured one by 4 percentage points in the median, but by 19 to 28 in copper, TiN and AuAl₂, and in an earlier test by 38 in VN."}, "notes": ["The spectrum is that of independent particles, without local fields or spin–orbit coupling. The free electrons' damping isn't calculated, but taken as 0.1 eV. The transitions between bands are smeared by 0.1 eV, and their lifetimes, which would smooth peaks and dips, are left out.", "A reflectance is a flat surface's at normal incidence, and the colour is that of its mirror reflection in daylight. They and ε are means over polarisations. The film is free-standing and has that mean ε, and the sunlight is AM1.5G. The sphere is far smaller than the wavelength, and a value for a range is a mean over photon energy.", "r²SCAN puts the filled d bands of Au too high, so any transitions from them begin too low, in a true metal by some tenths of an eV.", "The lowest plasmon is taken as the first energy at which ε₁ rises through zero with an ε₂ under 2, or under 5 if that zero is sharp."], "values": {"unscreened_plasma_energy_of_free_electrons_eV": 6.47, "least_unscreened_plasma_energy_over_polarisations_eV": 5.41, "polarisation_of_plasmon_and_onset": "across c", "lowest_plasmon_eV": null, "interband_onset_eV": null, "reflectance_percent": {"450 nm": 49, "550 nm": 49, "633 nm": 50, "650 nm": 51}, "permittivity_at_633_nm": {"ε1": -1.6, "ε2": 14}, "interband_ε2": {"0.5 eV": 26, "0.75 eV": 13, "1 eV": 18, "1.25 eV": 21, "1.5 eV": 16, "2 eV": 13, "3 eV": 13, "5 eV": 6.4}, "plasmonic_quality_−ε1/ε2_at_633_nm": 0.12, "colour_CIELAB": {"L*": 76, "a*": 0, "b*": 0, "C*": 0}, "sunlight_absorbed_by_an_opaque_piece_percent": 38, "daylight_through_a_10_nm_film_percent": 30, "width_of_hyperbolic_range_eV": 0.0, "absorption_of_a_small_sphere_in_water_um2_per_um3": {"400 to 700 nm": 18, "700 to 1350 nm": 6.3}, "mean_interband_ε2_from_800_to_2500_nm": 18}, "structure": {"cell": {"a": 3.997, "c": 3.982}, "sites": [["Au", "2e", 0, 0.5, 0.5], ["Pd", "1a", 0, 0, 0], ["Al", "1c", 0.5, 0.5, 0]], "relaxed_in": "r²SCAN", "starting_structure": "a calculated one from the Alexandria database"}, "ground_state": {"method": "r²SCAN", "program": "dft", "energy_above_hull_meV_per_atom": 76, "magnetic_order": "none"}, "notes_on_the_results": {"notes": ["The free electrons' plasma energy is 6.47 eV (6.9 across c and 5.4 along c). The plasmon is given for light polarised across c, where the crystal conducts best. That polarisation's ε₁ first rises through zero at 6.23 eV, but with an ε₂ of 4.9 that is too damped to count as a plasmon. With such a loss a zero counts only if its width is under a fifth of its energy, and this one's width is more than that energy. That polarisation has no plasmon up to 24 eV.", "Up to 8 eV, the mean ε₂ of the transitions between bands has a local peak of 21 at 1.2 eV. For light polarised across c, the ε₂ of the transitions between bands is already over 1 at 0.3 eV, the lowest energy that is looked at, so no onset is given.", "The absorption of a small sphere of it in water has no strong, clear peak between 0.5 and 5 eV, but rises to 66 μm² per μm³ by 5 eV. The sphere's plasmon needs ε₁ near −3.5 and a small ε₂.", "From 4.43 eV to 6.23 eV, ε₁ is negative for one polarisation and positive for another, and that is the widest of several such stretches. But to count as hyperbolic it has to be larger in size than ε₂ in both, and no such range is 0.05 eV wide. Within that stretch it comes nearest at 5.16 eV, where ε is −0.80 + 5.9i across c and 0.99 + 7.1i along c.", "The remaining notes are on the crystal's structure and ground state.", "Another structure of this formula, one from Alexandria in space group Fmmm, lies 38 meV per atom below the crystal."]}, "run_times": {"this_property": ["r²SCAN single point with independent-particle optics (4 atoms, 896 k-points, 448-point k-mesh for the optics, 56 bands, k·p interpolation between the k-points): 45 s on 4 vCPUs (Intel Xeon)."]}}